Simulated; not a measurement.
{"formula": "NaNpCl6", "space_group": "C2/m", "property": "relaxed structure and formation energy", "method": {"name": "r²SCAN+rVV10", "program": "dft", "known_error": "On compounds of Pa to Cm in our tests, with or without rVV10, it missed over 50 measured formation enthalpies by 0.07 to 0.08 eV per atom and 147 volumes by 2.2% on average."}, "notes": ["A learned potential took the relaxation's first steps, and DFT finished it. No distortion of lower symmetry was looked for, except any that an order of spins or orbitals brings, so the crystal may be unstable against one.", "The values with spin–orbit coupling rest on a further run, with no atom moved and the spins started along c. All the others leave it out. With Pa to Cm we haven't tested the coupling's effect on the formation energy against measurement, and it can differ much between functionals and between programs.", "The hull is built from a list of measured and predicted phases of these elements, in the same method. Most of those were relaxed by a learned potential and then loosely by DFT, which in a few left the potential's cell as it was.", "In our tests the cohesive energies of Th to Cm missed by up to 1 eV per atom.", "A label such as Cl1 counts that element's sites, in the structure's order.", "The formation energy is relative to bcc Na, α-Np and Cl₂ molecules.", "Our list of phases has no other structure of this formula, so none was compared.", "A partly filled 5f shell has several states in r²SCAN, and a calculation can end in one that is up to 0.1 eV per atom above the lowest, with another gap and another ranking of the magnetic orders.", "The moments on neptunium are the spins alone, without the orbital moment, which opposes the spin and is usually as large or larger. The real moments on neptunium, and their order, may be quite different, or they may vanish.", "Neptunium has no stable isotope, so this crystal is radioactive.", "With spin–orbit coupling a gap in r²SCAN+rVV10 is usually too narrow, so it needn't be nearer the real one than the gap without.", "r²SCAN+rVV10 can choose the wrong magnetic order, or give one to a crystal that really has none."], "caution": "Some of these results are doubtful; see the notes after them.", "structure": {"cell": {"a": 6.65, "b": 10.794, "c": 6.542, "beta": 106.35}, "sites": [["Na", "2a", 0, 0, 0], ["Np", "2d", 0, 0.5, 0.5], ["Cl", "4i", 0.2465, 0, 0.7213], ["Cl", "8j", 0.2141, 0.3372, 0.743]], "relaxed_in": "r²SCAN+rVV10", "before_relaxation": {"source": "a calculated one from the Alexandria database", "space_group": "C2/m", "cell": {"a": 6.828, "b": 12.306, "c": 6.735, "beta": 106.5}, "sites": [["Na", "2a", 0, 0, 0], ["Np", "2d", 0, 0.5, 0.5], ["Cl", "4i", 0.26, 0, 0.7235], ["Cl", "8j", 0.2163, 0.3562, 0.7298]]}}, "values": {"formation_energy_eV_per_atom": -1.925, "energy_above_hull_meV_per_atom": 23, "cohesive_energy_eV_per_atom": 3.67, "band_gap_eV": 0.9, "gap_is_direct": false, "least_direct_gap_eV": 0.97, "density_g_per_cm3": 3.48, "volume_Å3_per_atom": 28.16, "magnetic_order": "ferromagnetic", "kind_of_order_is_decided_in_this_method": false, "net_moment_μB_per_formula_unit": 2.0, "formation_energy_with_spin_orbit_eV_per_atom": -1.94, "band_gap_with_spin_orbit_eV": 0.79, "dimensions_of_bonding": 2, "is_polar": false, "nearest_neighbours_Å": {"Np–Cl": 2.51, "Na–Cl": 2.77}, "neighbours": {"Na": "6 Cl (2 at 2.77 and 4 at 2.78 Å) [NaCl₆ octahedron, angles 78 to 102°]", "Np": "6 Cl (2 at 2.51 and 4 at 2.52 Å) [NpCl₆ octahedron]", "Cl1": "1 Np at 2.51 Å and 1 Na at 2.77 Å", "Cl2": "1 Np at 2.52 Å and 1 Na at 2.78 Å"}, "shortest_distances_of_other_pairs_Å": {"Na–Np": 3.95}, "lowest_mixture_of_other_formulas": [{"formula": "Na2NpCl6", "space_group": "P4_2/mnm", "share_of_atoms": 0.562, "formation_energy_eV_per_atom": -2.19, "structure_is_from": "Alexandria"}, {"formula": "NpCl6", "space_group": "P-3m1", "share_of_atoms": 0.438, "formation_energy_eV_per_atom": -1.637, "structure_is_by_analogy": true}], "energy_above_that_mixture_meV_per_atom": 23}, "notes_on_the_results": {"notes": ["Through its 6 Cl, Na shares edges with 2 Np, and corners with 2 Np. Through its 6 Cl, Np shares edges with 2 Na, and corners with 2 Na.", "The strongest bonds, judged by their lengths, form layers, and the shortest contact between those is Cl–Cl at 3.65 Å.", "The magnetic order is undecided, since the states that were compared may fill their orbitals differently.", "The band gap is indirect, from the zone-boundary point k = (0, 1, 0.5) to the zone-boundary point k = (0, 0, 0.5). Both edges of the gap belong to the majority spin. The least direct gap within one spin lies at the zone-boundary point k = (0, 1, 0.5). r²SCAN puts the filled 5f levels of neptunium too high and the empty ones too low, so the real gap may be much wider than r²SCAN's, as it was by 1.5 to 2 eV in our tests of three dioxides. Here k is in the reciprocal axes of the conventional cell."]}, "run_times": {"relaxation_and_ground_state": ["The learned potential PET-OMat, first guess at the structure, which DFT may not use (8 atoms): 7 s on 4 vCPUs (Intel Xeon).", "r²SCAN+rVV10 single point, 6 runs (8 atoms): from 13 s (60 k-points, light settings) to 68 s (80 k-points, spin-polarised, light settings) on 4 vCPUs (AMD EPYC), summing to 3.9 min.", "r²SCAN+rVV10 single point, 11 runs (spin-polarised): from 15 s (16 atoms, 30 k-points, light settings) to 2.6 min (16 atoms, 100 k-points) on 16 vCPUs, summing to 9.5 min.", "r²SCAN+rVV10 relaxation, 5 runs (spin-polarised): from 1.8 min (8 atoms, 84 k-points, 8 steps) to 4.1 min (8 atoms, 192 k-points, 10 steps) on 16 vCPUs (AMD EPYC), summing to 13 min.", "r²SCAN+rVV10 relaxation, 2 runs (16 atoms, spin-polarised, 2 steps): 1.7 min (48 k-points) and 4.5 min (100 k-points) on 32 vCPUs (Intel Xeon).", "r²SCAN+rVV10 single point with band energies, 2 runs (8 atoms, 192 k-points, spin-polarised): 35 s (bands at 10 k-points) and 39 s (bands at 151 k-points) on 16 vCPUs (AMD EPYC).", "r²SCAN+rVV10 single point with band energies (8 atoms, 60 k-points, bands at 16 k-points, spin-polarised): 58 s on 4 vCPUs (AMD EPYC).", "r²SCAN+rVV10+SOC single point with band energies, 2 runs (8 atoms, 60 k-points): 1.8 min (bands at 16 k-points) and 2.3 min (with a search for the band edges over many further k-points) on 16 vCPUs (AMD EPYC).", "Together these used 11 vCPU-hours."]}}